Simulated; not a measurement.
{"formula": "Th2C3", "space_group": "I-43d", "property": "plasma frequency and Fermi velocity", "method": {"name": "r²SCAN", "program": "The DFT code and BoltzTraP2 26.3.1", "known_error": "In our tests on 28 metals, its plasma frequencies missed the measured ones by 13% in the median and were mostly too high, most of all in the magnets Fe and FeSn, at 1.7 and 2.6 times the measured."}, "notes": ["BoltzTraP2 interpolated the bands from 84 irreducible k-points. The sums over the Fermi surface are at 300 K, without spin–orbit coupling. The plasma frequency is Drude's, unscreened. All electrons are taken to have one mean free path λ, which isn't calculated. Correlations that make electrons heavier are left out."], "values": {"plasma_frequency_eV": 2.22, "rms_fermi_velocity_1e5_m_per_s": 2.84, "resistivity_times_mean_free_path_1e-16_ohm_m2": 31.3}, "structure": {"cell": {"a": 8.569}, "sites": [["Th", "16c", 0.0471, 0.0471, 0.0471], ["C", "24d", 0.2927, 0, 0.25]], "relaxed_in": "r²SCAN", "starting_structure": "a calculated one from the Materials Project"}, "ground_state": {"method": "r²SCAN", "program": "dft", "energy_above_hull_meV_per_atom": 22, "magnetic_order": "none"}, "notes_on_the_results": {"notes": ["On their own k-mesh, these sums have 0.37 states per eV and atom at the Fermi level."]}, "run_times": {"this_property": ["r²SCAN single point with band energies, 5 runs (20 atoms, 6×6×6 k-mesh): from 12 s (bands at 35 k-points) to 62 s (bands at 320 k-points) on 16 vCPUs (AMD EPYC), summing to 2.8 min.", "BoltzTraP2, band interpolation and Boltzmann transport, 3 runs (20 atoms, 9 bands): from 3 s (35 irreducible k-points) to 5 s (84 irreducible k-points) on 4 vCPUs (AMD EPYC), summing to 12 s.", "Together these used 46 vCPU-minutes."]}}